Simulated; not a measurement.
{"material": "amorphous LaAlO₃", "defect": "interstitial Ag", "method": "These results are calculated by density functional theory, in the hybrid HSE06 unless a key names another functional. The film is modelled by 6 periodic cells, with no surface, which were chosen from 8 for a low energy and a wide gap. First the learned potential PET-MAD-S 1.6 quenched them from the melt at about 60 K/ps, with springs to keep hot anions from pairing. r²SCAN then aged each by keeping whichever of over 100 local disturbances lowered it, and r²SCAN+rVV10 relaxed it to zero stress. Plain r²SCAN then relaxed its atoms once more. Each site is a random hollow of a cell. The film only relaxes about the defect, and isn't melted or annealed with it, so an impurity that was there during growth may be bonded otherwise. The search can move the defect by a bond or more, and to another place at each charge. Our plane-wave PAW DFT code relaxed each charge at fixed volume and spin, first in r²SCAN (500 eV) from distorted starts and from the neighbouring charges' structures, and then in HSE06 (450 eV) from the best of those, at the k-point (¼, ¼, ¼), with Γ too for the band edges. Spin–orbit coupling and zero-point motion are left out. Charged cells have Kumagai and Oba's correction, and vertical levels that of Gake et al., both in our own code, with the film's dielectric constants from perturbation theory in r²SCAN, at Γ in one to three of its cells.", "known_error": "In our tests, mostly on vacancies, H and main-group guests in oxides and nitrides, a site's thermodynamic level in HSE06 moved by 0.05 eV in VASP at the same structures (root mean square), by 0.2 in a cell four times as large, and by 0.2 with 60% more starts, which moved a mean of six sites by 0.1. Most hardly moved, and a few by 1 eV or more. Those starts moved HSE06's vertical levels by 0.4 eV, and formation energies in both HSE06 and r²SCAN by 0.2, apart from two sites in Si₃N₄. Where we compared them, HSE06's gaps of such cells lay from about 1.5 eV under measured ones (SiO₂ and AlN) to about 1 over (Nb₂O₅), so whether a level near an edge is in a real film's gap isn't settled.", "check_against_measurements": "In HSE06, eleven vertical levels in amorphous oxides were 0.9 eV from measured absorption, photoemission and detrapping energies (root mean square), which misses our bar of 0.6, though an absorption also has the attraction that these leave out. The error in a change was 1.2 eV, against 2.1 for predicting none. HSE06's thermodynamic levels in two silicate glasses failed against redox potentials in melts: under 80% of pairs were in order, and changes were worse than predicting none. A melt compensates each charge and these cells don't, and the errors follow the defect's charge, by about 1 eV for each unit.", "definitions": "A level is the Fermi level at which two relaxed charges are equal in energy, whatever barrier lies between them. A vertical level keeps the atoms of its first charge, and has no attraction between electron and hole. Each method's edges are its own highest filled and lowest empty levels of the same cell with nothing added. They can be tail states, and they and the film's own traps can lie on the miscoordinated atoms that a fast quench leaves. U is the level at which a charge gains an electron less that at which it loses one. It is given only at sites where every carrier is on or beside the defect, and the spin on the Ag changes in both steps with no bond between anions made or broken, so its mean needn't be the difference of the mean levels. A carrier counts as spread if under about half of it lies in a sphere of 15 atoms' volume. So small a cell can't hold a shallow, hydrogen-like state. A state with no unpaired electron is spin-restricted. Each method has its own state of each charge, which is the lowest that it found, except that one with a spread carrier has to be 0.7 eV lower to count, and one with a carrier trapped elsewhere 0.5 eV. Charges that weren't tried can be lower, as the film itself can trap further carriers. A bond is any contact within 0.45 Å of the covalent radii's sum that no third atom bridges at over 80°. Formation energies have the Fermi level at the method's own valence edge, and exchange atoms with fcc Ag. They leave out what the glass itself gained, where undoing the defect shows a gain. If the Ag held all the change, its formal valence would be the charge. An atom's spin or share is that in its Voronoi cell.", "charges_tried": ["+3", "+2", "+1", "0", "−1"], "site": "2 of 6", "place_angstrom": [10.68, 0.04, 3.48], "the_host_cells_atoms_by_number_of_bonds_in_r2scan": {"Al": {"4": 21}, "La": {"6": 4, "7": 9, "8": 5, "9": 3}, "O": {"3": 17, "4": 43, "5": 3}}, "structure_before_relaxing_made_from_the_r2scan_host": {"lattice_angstrom": [[11.411, -0.065, 0.473], [-0.072, 11.292, -0.058], [0.481, -0.054, 11.593]], "positions_angstrom": {"Al1": [11.92, 5.52, 1.99], "Al2": [7.65, 8.76, 8.84], "Al3": [3.62, 9.73, 10.02], "Al4": [2.26, 4.85, 5.57], "Al5": [9.8, 1.09, 1.59], "Al6": [4.79, 3.87, 7.69], "Al7": [2.15, 7.43, 3.64], "Al8": [1.24, 0.4, 2.74], "Al9": [10.94, 6.61, 10.83], "Al10": [7.54, 11.59, 9.66], "Al11": [1.24, 2.41, 1.08], "Al12": [5.51, 10.56, 7.52], "Al13": [8.91, 5.59, 6.35], "Al14": [5.72, 2.47, 2.83], "Al15": [5.04, 7.95, 3.65], "Al16": [11.21, 4.38, 7.81], "Al17": [11.03, 9.11, 3.89], "Al18": [5.98, 10.92, 4.45], "Al19": [9.51, 6.64, 3.52], "Al20": [9.07, 0.08, 4.43], "Al21": [2.03, 7.95, 8.75], "La22": [8.03, 2.12, 7.08], "La23": [11.22, 7.58, 7.05], "La24": [10.89, 3.4, 4.6], "La25": [10.33, 2.48, 10.2], "La26": [11.61, 0.79, 6.89], "La27": [2.59, 9.81, 5.88], "La28": [4.68, 11.22, 0.88], "La29": [6.4, 4.93, 4.74], "La30": [2.49, 4.85, 9.91], "La31": [4.94, 7.1, 7.62], "La32": [2.52, 1.21, 9.29], "La33": [8.25, 9.52, 1.08], "La34": [7.91, 5.55, 9.33], "La35": [8.18, 4.66, 1.39], "La36": [7.71, 8.44, 5.52], "La37": [4.89, 7.22, 0.02], "La38": [5.85, 3.12, 10.69], "La39": [0.9, 8.65, 0.45], "La40": [3.65, 1.87, 5.25], "La41": [10.57, 10.08, 9.61], "La42": [3.56, 4.71, 2.23], "O43": [9.11, 0.75, 8.87], "O44": [8.82, 0.12, 2.7], "O45": [9.65, 6.81, 5.29], "O46": [10.56, 2.89, 7.22], "O47": [4.68, 3.48, 3.88], "O48": [9.83, 9.89, 4.88], "O49": [9.22, 5.48, -0.69], "O50": [0.68, 5.33, 6.11], "O51": [7.92, 3.22, 9.22], "O52": [4.08, 0.08, 10.56], "O53": [10.43, 5.29, 2.9], "O54": [11.34, 1.49, 2.53], "O55": [7.36, 6.26, 6.75], "O56": [5.52, 7.23, 5.2], "O57": [8.68, 4.12, 5.49], "O58": [3.75, 9.01, 11.64], "O59": [9.81, 11.26, 0.18], "O60": [1.78, 3.25, 4.93], "O61": [10.53, 8.25, 11.41], "O62": [6.6, 7.56, 9.55], "O63": [9.93, 1.41, 5.13], "O64": [9.84, 5.5, 7.81], "O65": [6.07, 9.25, 0.84], "O66": [1.69, 0.32, 4.42], "O67": [11.75, 6.11, 0.35], "O68": [5.41, 0.83, 3.42], "O69": [0.8, 8.3, 4.4], "O70": [10.1, 8.11, 2.78], "O71": [1.58, 6.9, 2.04], "O72": [3.97, 3.02, 9.0], "O73": [4.21, 9.69, 8.34], "O74": [3.37, 7.13, 9.54], "O75": [4.88, 10.88, 5.86], "O76": [2.4, 1.2, 1.7], "O77": [0.5, 7.11, 8.93], "O78": [2.4, 7.83, 7.04], "O79": [4.92, 2.62, 1.3], "O80": [9.18, 8.35, 8.1], "O81": [8.06, 9.93, 10.06], "O82": [2.54, 0.83, 6.97], "O83": [7.84, 6.34, 3.25], "O84": [6.92, 0.94, 11.19], "O85": [3.41, 8.65, 3.8], "O86": [6.45, 0.52, 8.38], "O87": [5.79, 3.03, 6.52], "O88": [11.96, 4.01, 9.31], "O89": [1.6, 2.62, 10.98], "O90": [6.64, 9.19, 7.42], "O91": [9.86, 2.6, 12.53], "O92": [7.56, -0.02, 5.32], "O93": [5.54, 5.1, 8.67], "O94": [6.94, 5.09, 11.51], "O95": [2.67, 5.9, 4.26], "O96": [6.22, 9.33, 3.75], "O97": [4.9, 6.7, 2.41], "O98": [0.39, 9.89, 7.0], "O99": [1.85, 9.47, 9.71], "O100": [3.58, 5.05, -0.03], "O101": [11.72, 0.84, 9.28], "O102": [1.25, 4.02, 1.84], "O103": [11.96, 10.05, 2.72], "O104": [3.56, 4.73, 6.75], "O105": [7.18, 3.36, 3.02], "Ag106": [10.68, 0.04, 3.48]}}, "gap_in_hse06_ev": 5.29, "gap_in_r2scan_ev": 4.23, "levels": [{"charges": "+3/+2", "above_valence_edge_in_hse06_ev": 2.32, "below_conduction_edge_in_hse06_ev": 2.98, "above_valence_edge_in_r2scan_ev": 1.14, "notes_on_hse06": ["Here a carrier lies mainly on the film's atoms beyond the defect's first neighbours at charge +3, in a trap that the film has anyway or that the defect made."]}, {"charges": "+2/+1", "above_valence_edge_in_hse06_ev": 0.28, "below_conduction_edge_in_hse06_ev": 5.01, "above_valence_edge_in_r2scan_ev": -0.27}, {"charges": "+1/0", "above_valence_edge_in_hse06_ev": 3.7, "below_conduction_edge_in_hse06_ev": 1.6, "above_valence_edge_in_r2scan_ev": 2.96}, {"charges": "0/−1", "above_valence_edge_in_hse06_ev": 3.72, "below_conduction_edge_in_hse06_ev": 1.58, "above_valence_edge_in_r2scan_ev": 2.92}, {"charges": "+3/+1", "above_valence_edge_in_hse06_ev": 1.3, "below_conduction_edge_in_hse06_ev": 3.99, "above_valence_edge_in_r2scan_ev": 0.44, "notes_on_hse06": ["Here a carrier lies mainly on the film's atoms beyond the defect's first neighbours at charge +3, in a trap that the film has anyway or that the defect made."]}], "vertical_levels": [{"from_charge": "+2", "to_charge": "+1", "above_valence_edge_in_hse06_ev": 1.79, "below_conduction_edge_in_hse06_ev": 3.51}, {"from_charge": "+1", "to_charge": "0", "above_valence_edge_in_hse06_ev": 5.17, "below_conduction_edge_in_hse06_ev": 0.13}, {"from_charge": "0", "to_charge": "+1", "above_valence_edge_in_hse06_ev": 2.4, "below_conduction_edge_in_hse06_ev": 2.89}, {"from_charge": "0", "to_charge": "−1", "above_valence_edge_in_hse06_ev": 4.8, "below_conduction_edge_in_hse06_ev": 0.49}, {"from_charge": "−1", "to_charge": "0", "above_valence_edge_in_hse06_ev": 2.56, "below_conduction_edge_in_hse06_ev": 2.73}], "u_by_charge_in_hse06_ev": {"+1": 3.41, "0": 0.02}, "states_in_hse06": [{"charge": "+3", "unpaired_electrons": 0, "carriers": "some trapped elsewhere in the film", "lowest_of_the_charges_tried_at_fermi_levels": "below 1.30 eV", "formation_energy_in_r2scan_ev": -0.62, "correction_included_in_hse06_ev": 1.6, "bonds_of_the_added_Ag": "O at 2.19, O at 2.26, O at 2.56, Al at 2.73, La at 3.02 Å", "new_bonds_between_anions": ["O43–O51 at 1.46 Å"], "trapped_pairs": [{"what": "two holes, in a new bond", "mainly_on": [{"atom": "O43", "from_the_added_atom_angstrom": 5.2, "bonds": "O at 1.46, Al at 1.84, La at 2.47, La at 2.56 Å"}, {"atom": "O51", "from_the_added_atom_angstrom": 6.2, "bonds": "O at 1.46, La at 2.60, La at 2.70, La at 2.75 Å"}]}], "other_minima": [{"uncorrected_energy_over_this_in_hse06_ev": 1.0, "unpaired_electrons": 2}, {"uncorrected_energy_over_this_in_hse06_ev": 3.63, "unpaired_electrons": 2}], "unpaired_electrons_tried_in_either_method": [0, 2], "starts": {"HSE06": 4, "r²SCAN": 20}, "largest_force_ev_per_angstrom": 0.014, "relaxed_positions_of_atoms_that_moved_over_0.15_angstrom": {"Al3": [3.45, 9.84, 9.94], "Al10": [7.24, 11.78, 9.56], "Al16": [11.33, 4.28, 7.74], "La22": [7.93, 2.13, 6.73], "La25": [10.53, 2.67, 10.39], "La26": [11.47, 0.63, 6.83], "La28": [4.51, 11.29, 0.81], "La32": [2.38, 1.54, 8.97], "La33": [8.25, 9.39, 1.29], "La34": [8.01, 5.74, 9.33], "La38": [5.73, 3.36, 10.77], "La40": [3.51, 1.79, 5.06], "La41": [10.65, 9.89, 9.68], "O43": [8.59, 1.73, 9.18], "O46": [10.67, 2.85, 7.01], "O49": [9.37, 5.26, -0.75], "O51": [7.94, 3.04, 9.17], "O52": [3.41, 0.2, 10.58], "O58": [3.78, 9.11, 11.53], "O59": [9.98, 11.18, 0.31], "O64": [9.87, 5.33, 7.8], "O65": [6.17, 9.37, 0.72], "O72": [4.01, 3.17, 9.0], "O77": [0.6, 6.87, 8.96], "O80": [9.24, 8.16, 8.39], "O81": [8.19, 10.31, 9.66], "O82": [2.43, 0.78, 6.87], "O84": [6.41, 0.99, 10.98], "O86": [6.43, 0.59, 8.12], "O88": [12.23, 3.76, 9.13], "O89": [1.42, 2.63, 11.07], "O93": [5.78, 5.08, 8.67], "O94": [7.05, 5.22, 11.46], "O99": [1.77, 9.27, 9.69], "O101": [11.46, 0.8, 9.24], "O104": [3.72, 4.91, 6.78], "Ag106": [12.23, 0.08, 0.25]}}, {"charge": "+2", "unpaired_electrons": 1, "carriers": "on or beside the defect", "formation_energy_in_r2scan_ev": 0.52, "correction_included_in_hse06_ev": 0.97, "bonds_of_the_added_Ag": "O at 2.12, O at 2.13, O at 2.15, O at 2.51, La at 3.17 Å", "atoms_with_most_spin": [{"atom": "Ag106", "spin": 0.36}, {"atom": "O89", "spin": 0.32, "from_the_added_atom_angstrom": 2.2, "bonds": "Al at 1.73, Ag at 2.15, La at 2.63, La at 3.03, La at 3.17 Å"}, {"atom": "O52", "spin": 0.16, "from_the_added_atom_angstrom": 2.1, "bonds": "Al at 1.78, Ag at 2.13, La at 2.41, La at 2.65 Å"}], "other_minima": [{"uncorrected_energy_over_this_in_hse06_ev": -0.47, "unpaired_electrons": 1, "carriers": "some trapped elsewhere in the film"}], "unpaired_electrons_tried_in_either_method": [1], "starts": {"HSE06": 2, "r²SCAN": 17}, "largest_force_ev_per_angstrom": 0.049, "relaxed_positions_of_atoms_that_moved_over_0.15_angstrom": {"Al3": [3.43, 9.91, 9.97], "Al8": [1.05, 0.35, 2.77], "Al11": [1.26, 2.42, 1.26], "Al16": [11.35, 4.33, 7.82], "La26": [11.37, 0.61, 6.86], "La30": [2.6, 5.02, 9.9], "La32": [2.43, 1.62, 8.81], "La33": [8.24, 9.39, 1.21], "La40": [3.35, 1.69, 4.77], "O49": [9.32, 5.31, -0.75], "O52": [3.36, 0.3, 10.6], "O58": [3.81, 9.2, 11.54], "O59": [10.08, 11.21, 0.27], "O66": [1.38, 0.2, 4.44], "O68": [5.41, 0.76, 3.28], "O72": [4.08, 3.17, 9.03], "O73": [4.11, 9.94, 8.36], "O76": [2.37, 1.25, 2.03], "O77": [0.56, 6.95, 8.94], "O82": [2.41, 0.85, 6.72], "O84": [6.65, 0.92, 11.0], "O87": [5.98, 3.22, 6.56], "O88": [12.22, 3.78, 9.24], "O89": [1.45, 2.33, 11.14], "O91": [9.72, 2.51, 12.42], "O99": [1.72, 9.38, 9.76], "Ag106": [12.23, 0.17, 0.0]}}, {"charge": "+1", "unpaired_electrons": 0, "carriers": "on or beside the defect", "lowest_of_the_charges_tried_at_fermi_levels": "above 1.30 eV and below 3.70 eV", "formation_energy_in_r2scan_ev": 0.25, "correction_included_in_hse06_ev": 0.37, "bonds_of_the_added_Ag": "O at 2.23, O at 2.32, O at 2.51, Al at 2.75, Al at 3.06, La at 3.08 Å", "unpaired_electrons_tried_in_either_method": [0, 2], "starts": {"HSE06": 1, "r²SCAN": 17}, "largest_force_ev_per_angstrom": 0.038, "relaxed_positions_of_atoms_that_moved_over_0.15_angstrom": {"Al3": [3.43, 9.81, 10.0], "Al11": [1.3, 2.49, 1.2], "La26": [11.46, 0.69, 6.9], "La32": [2.54, 1.45, 8.99], "La40": [3.42, 1.73, 4.9], "O49": [9.3, 5.33, -0.73], "O52": [3.48, 0.16, 10.69], "O66": [1.46, 0.28, 4.44], "O73": [4.13, 9.89, 8.38], "O76": [2.39, 1.29, 1.97], "O77": [0.54, 6.89, 8.93], "O82": [2.46, 0.84, 6.8], "O84": [6.71, 0.93, 11.03], "O87": [5.94, 3.15, 6.53], "O88": [12.12, 3.82, 9.24], "O89": [1.74, 2.62, 11.09], "O99": [1.75, 9.28, 9.71], "O104": [3.68, 4.84, 6.73], "Ag106": [12.19, 0.16, 0.21]}}, {"charge": "0", "unpaired_electrons": 1, "carriers": "on or beside the defect", "lowest_of_the_charges_tried_at_fermi_levels": "above 3.70 eV and below 3.72 eV", "formation_energy_in_r2scan_ev": 3.21, "bonds_of_the_added_Ag": "O at 2.35, O at 2.52, Al at 2.77, La at 2.96, La at 3.04, Al at 3.06, La at 3.16 Å", "atoms_with_most_spin": [{"atom": "Ag106", "spin": 0.43}, {"atom": "La39", "spin": 0.11, "from_the_added_atom_angstrom": 3.0, "bonds": "O at 2.39, O at 2.42, O at 2.43, O at 2.53, O at 2.54, O at 2.62, Ag at 3.04 Å"}], "unpaired_electrons_tried_in_either_method": [1], "starts": {"HSE06": 1, "r²SCAN": 18}, "largest_force_ev_per_angstrom": 0.053, "relaxed_positions_of_atoms_that_moved_over_0.15_angstrom": {"Al5": [9.67, 1.22, 1.62], "Al8": [1.06, 0.38, 2.76], "Al11": [1.3, 2.47, 1.22], "La25": [10.2, 2.39, 10.19], "La26": [11.47, 0.68, 6.93], "La28": [4.81, 11.22, 0.72], "La32": [2.61, 1.29, 9.08], "La39": [1.08, 8.66, 0.43], "La40": [3.34, 1.69, 4.82], "O49": [9.13, 5.74, -0.57], "O50": [0.84, 5.35, 6.32], "O52": [4.13, 0.15, 10.41], "O58": [3.89, 9.06, 11.51], "O59": [9.55, 11.45, 0.13], "O61": [10.67, 8.38, 11.46], "O66": [1.39, 0.26, 4.46], "O70": [9.96, 8.12, 2.86], "O74": [3.39, 6.98, 9.5], "O76": [2.38, 1.38, 2.15], "O80": [9.23, 8.24, 8.23], "O82": [2.47, 0.83, 6.82], "O87": [5.95, 3.13, 6.55], "O88": [11.88, 3.92, 9.43], "O89": [1.85, 2.57, 11.1], "O99": [1.95, 9.37, 9.63], "O104": [3.75, 4.85, 6.66], "Ag106": [11.97, 0.19, 0.22]}}, {"charge": "−1", "unpaired_electrons": 0, "carriers": "on or beside the defect", "lowest_of_the_charges_tried_at_fermi_levels": "above 3.72 eV", "formation_energy_in_r2scan_ev": 6.13, "correction_included_in_hse06_ev": -0.16, "bonds_of_the_added_Ag": "Al at 2.72, Al at 2.84, Al at 2.92, La at 2.94, La at 2.96, La at 3.21 Å", "unpaired_electrons_tried_in_either_method": [0], "starts": {"HSE06": 1, "r²SCAN": 19}, "largest_force_ev_per_angstrom": 0.039, "relaxed_positions_of_atoms_that_moved_over_0.15_angstrom": {"Al3": [3.66, 9.8, 9.86], "Al8": [1.08, 0.37, 2.74], "Al11": [1.32, 2.47, 1.23], "Al12": [5.57, 10.53, 7.37], "La25": [10.15, 2.38, 10.19], "La26": [11.45, 0.67, 6.93], "La28": [4.77, 11.24, 0.66], "La32": [2.55, 1.33, 9.15], "La36": [7.66, 8.36, 5.37], "La39": [1.1, 8.68, 0.44], "La40": [3.31, 1.68, 4.82], "O43": [9.13, 0.72, 8.71], "O46": [10.68, 2.9, 7.1], "O49": [9.13, 5.76, -0.56], "O50": [0.88, 5.36, 6.39], "O52": [4.19, 0.15, 10.29], "O54": [11.25, 1.6, 2.63], "O58": [3.89, 9.08, 11.47], "O59": [9.37, 11.48, 0.08], "O61": [10.69, 8.39, 11.48], "O66": [1.38, 0.25, 4.47], "O68": [5.4, 0.77, 3.26], "O70": [9.91, 8.14, 2.9], "O73": [4.29, 9.63, 8.2], "O74": [3.43, 7.01, 9.49], "O76": [2.4, 1.46, 2.27], "O80": [9.25, 8.19, 8.3], "O84": [6.92, 1.02, 11.0], "O86": [6.49, 0.51, 8.22], "O87": [5.96, 3.13, 6.53], "O88": [11.86, 3.88, 9.44], "O89": [2.05, 2.77, 11.15], "O99": [1.96, 9.37, 9.58], "O100": [3.6, 5.2, 0.02], "O104": [3.79, 4.88, 6.64], "Ag106": [12.05, 0.15, 0.34]}}]}